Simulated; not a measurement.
{"formula": "Rb2SrThSe4", "space_group": "P2/m", "property": "effective masses", "method": {"name": "r²SCAN+rVV10 without spin–orbit coupling or phonons, as the bare bands' conductivity masses, averaged over each edge's carriers at 300 K", "program": "The DFT code and BoltzTraP2 26.3.1", "known_error": "We have no test on the bands of thorium, whose masses depend strongly on the functional."}, "notes": ["A carrier's mass is the harmonic mean over directions.", "The distance to the next band is the least at one k-point, among the states within 0.1 eV of the edge.", "In reality an actinide's 5f bands are much changed by spin–orbit coupling and by correlation, which are left out, so the figures for any edge that is made of them are only a rough guide.", "The remaining notes are on the crystal's structure and ground state.", "The gap in r²SCAN+rVV10 is typically 20 to 30% too narrow, by our tests."], "structure": {"cell": {"a": 7.667, "b": 4.425, "c": 8.277, "beta": 107.81}, "sites": [["Rb", "1a", 0, 0, 0], ["Rb", "1e", 0.5, 0.5, 0], ["Sr", "1f", 0, 0.5, 0.5], ["Th", "1g", 0.5, 0, 0.5], ["Se", "2m", 0.2554, 0, 0.7049], ["Se", "2n", 0.2809, 0.5, 0.2969]], "relaxed_in": "r²SCAN+rVV10", "starting_structure": "a calculated one from the Alexandria database"}, "values": {"electron_mass_mₑ": 0.79, "electron_masses_by_direction_mₑ": {"along b": 0.51, "along [101]": 0.67, "at 4° from [10−1]": 3.2}, "electron_density_of_states_mass_mₑ": 0.96, "effective_density_of_conduction_states_at_300_K_per_cm3": 2.4e+19, "conduction_bottom_at": "Γ", "distance_to_the_next_conduction_band_eV": 0.81, "hole_mass_mₑ": 1.1, "hole_masses_by_direction_mₑ": {"along b": 0.67, "at 11° from the normal to the bc plane": 1.1, "at 11° from c": 2.9}, "hole_density_of_states_mass_mₑ": 1.8, "effective_density_of_valence_states_at_300_K_per_cm3": 5.9e+19, "valence_top_at": "Γ", "distance_to_the_next_valence_band_eV": 0.05}, "ground_state": {"method": "r²SCAN+rVV10", "program": "dft", "energy_above_hull_meV_per_atom": 1, "magnetic_order": "none"}, "run_times": {"this_property": ["r²SCAN+rVV10 single point with band energies, 5 runs (8 atoms, 36 k-points): from 8 s to 19 s (both of those: bands at 320 k-points) on 16 vCPUs, summing to 66 s.", "r²SCAN+rVV10 single point with band energies (8 atoms, 36 k-points, bands at 14 k-points): 11 s on 4 vCPUs (Intel Xeon).", "BoltzTraP2, band interpolation and Boltzmann transport (8 atoms, 6 bands, 580 irreducible k-points): 21 s on 4 vCPUs (AMD EPYC).", "Together these used 20 vCPU-minutes."]}}